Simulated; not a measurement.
{"formula": "SrRuSi", "space_group": "P4/nmm", "property": "electric field gradients and quadrupole couplings", "method": {"name": "r²SCAN", "program": "dft", "known_error": "In our tests on 74 crystals, 83 quadrupole couplings of various elements lay typically 10% from the measured ones, and within 25% four times in five, though small ones can be far off."}, "notes": ["The gradients are for atoms at rest. Vzz is the tensor's principal value of largest size. A coupling is the size of eQVzz/h, for the isotope's tabulated quadrupole moment Q (Stone, IAEA, INDC(NDS)-0833, 2021)."], "caution": "Some of these results are doubtful; see the notes after them.", "values": {"sites": {"Sr": {"Vzz_1e21_V_per_m2": -3.17, "asymmetry": 0.0, "isotope": "87Sr", "quadrupole_coupling_size_MHz": 23.4, "highest_NQR_line_MHz": 3.89}, "Ru": {"Vzz_1e21_V_per_m2": 9.82, "asymmetry": 0.0, "Vzz_axis": "along c", "isotope": "101Ru", "quadrupole_coupling_size_MHz": 109, "highest_NQR_line_MHz": 32.8}, "Si": {"Vzz_1e21_V_per_m2": 2.84, "asymmetry": 0.0}}}, "structure": {"origin_choice": 2, "cell": {"a": 4.251, "c": 8.473}, "sites": [["Sr", "2c", 0.25, 0.25, 0.29], ["Ru", "2a", 0.75, 0.25, 0], ["Si", "2c", 0.25, 0.25, 0.8775]], "relaxed_in": "r²SCAN", "starting_structure": "a calculated one, made by putting other elements into a structure from the Materials Project or the Crystallography Open Database and relaxing it with the learned potential PET-OMat"}, "ground_state": {"method": "r²SCAN", "program": "dft", "energy_above_hull_meV_per_atom": 0, "magnetic_order": "none"}, "notes_on_the_results": {"notes": ["By Löwdin's projections, Ru's d orbitals hold 7.60 electrons, and dxy + dx²−y² − (dxz + dyz)/2 − dz² is −0.25, with z along the axis of Vzz. These counts move charge from anions to cations, so they compare only between sites with like neighbours, and to about 0.03 electron. A positive imbalance makes Vzz more positive, but uneven p orbitals, which aren't counted, often outweigh it.", "At Sr and Si, a coarser mesh of k-points may change the gradient by up to a quarter, or by 0.04 × 10²¹ V/m² where it is small."]}, "run_times": {"this_property": ["r²SCAN single point with electric field gradients (6 atoms, 2,560 k-points): 7 s on 16 vCPUs (AMD EPYC).", "r²SCAN single point with electric field gradients (6 atoms, 1,210 k-points): 13 s on 4 vCPUs (AMD EPYC).", "r²SCAN single point (6 atoms, 512 k-points): 6 s on 4 vCPUs (AMD EPYC).", "Together these used 3.1 vCPU-minutes."]}}